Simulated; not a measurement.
{"fragment": "Al(CH3)2Cl", "formula": "AlC2H6Cl", "covered_by": "Cl*, 12 in the cell, or 8.6 a nm²", "face": "Al₃Ta(110)", "about": "Part of a network of reactions for the thermal atomic layer deposition of Al3Ta on itself. The slab was cut from the crystal at rev-vdW-DF2's lattice (a = 3.846, c = 8.550 Å), and is 8.1 Å thick, with its lowest 57% of atoms held and Al outermost. In rev-vdW-DF2 it had the lowest surface energy of 23 endings of 9 low-index faces that aren't polar, each in its smallest cell, at chemical potentials midway between those of the film's equilibria with its two neighbouring solids. In rev-vdW-DF2's tests of this slab with Cl, CO and an adatom, a finer k-mesh than the energies' moved an energy of adsorption by up to 0.01 eV (0.7%), a wider cell (where the site was the same) by 0.01 eV (0.6%), and more held layers by 0.04 eV (2.3%), where the percentages are of those energies' mean size.", "method": "Plane-wave PAW DFT in our DFT code. rev-vdW-DF2 made the structures and vibrations, from starts that learned potentials proposed, and r²SCAN+rVV10, optB88-vdW and RPBE are single points on those structures. optB88-vdW is close kin to rev-vdW-DF2, so their agreement shows little. RPBE has no dispersion, so it binds large fragments too weakly, to the slab and to each other. A star marks what is adsorbed. Energies are electronic, with no zero-point energy unless they say so. PET-MAD ran with D3 dispersion. The slab is Al66Ta18, with its lowest 48 atoms held, in a cell of 1.40 nm² by 30 Å, with a dipole correction. Its k-mesh is 2×2 shifted for structures and 3×3 for energies, which are extrapolated from a Gaussian smearing of 0.2 eV. Each energy had a search for lower electronic states. rev-vdW-DF2's also tested for a magnet, and the other methods have spin only where it found one. In a bond or a structure the slab's atoms are marked (s) and the layer's (l), and z is from the slab's highest atom under the layer alone. Atoms count as bonded within 1.22 times the sum of their covalent radii plus 0.1 Å, and hollows of different stacking aren't told apart. Wavenumbers are with the slab held still, so by the reduced mass the stretch of a bond to one of its atoms is too low, by up to about half where that atom is much the lighter. The layer is held still too, so the stretch of a heavy atom's bond to one of its light atoms can be several times too low. The layer's copies are spectators, and whatever the equation names is added to them. Every structure has that same count, which stay whole on the slab but are arranged anew, and its energy is taken against the layer alone, as its own search arranged it, which needn't be the lowest way. What is added can squeeze the spectators into the rest of a small cell, which can cost more than on a wide face at this coverage. Only a metal atom that is added, bare or in a complex, may bond to spectators, and not if one of its ligands is their like. Any other bond to one counts as another species, and so as another step. Whether such a layer would form, or last at a process's temperature, isn't tested here.", "the_layer_alone_in_rev-vdW-DF2": {"copies_by_their_bonds": {"Cl to 2 Al": 7, "Cl to 2 Al and 1 Ta": 3, "Cl to 1 Al": 2}, "it_rebuilds_the_face": "It moves atoms of the slab by up to about 1.6 Å."}, "known_errors": ["Against 9 binding energies of H, O and small molecules on Ru, Rh and Ir, derived from measurements, the mean absolute error was 0.33 eV (29% of the mean size) in rev-vdW-DF2, 0.49 (43%) in r²SCAN+rVV10, 0.33 (29%) in optB88-vdW and 0.29 (25%) in RPBE. In rev-vdW-DF2, all of them were too strong. RPBE's error is mostly that of NH₃ and two alkanes, which it binds too weakly or not at all. In rev-vdW-DF2, 7 differences between them of over 0.2 eV (0.61 on average) were 25% off, and 100% had the right sign. So rev-vdW-DF2 missed our pass mark (0.2 eV and 25%, with differences under 50% off and 85% right in sign). Trends between faces are barely tested. No measured case had a halogen, a precursor or a large ligand, or was on Mo or a compound.", "In all 26 whole reactions that were checked against tabulated enthalpies (of metal halides, carbonyls and RuO₄), all four methods put the way from the gaseous precursor to the film too far uphill, by a mean 1.6 to 1.9 eV a molecule (47% to 57% of the mean size). Their spread doesn't show this error, and how it's shared among the steps is unknown.", "That check is of clean faces. Among spectators only two values were checked, water's binding among O on Ru and CO's barrier to burning among O on Rh (with 0.44 of a layer, against the measured 0.5), and the mean absolute error was 0.18 eV (20% of the mean size) in rev-vdW-DF2, 0.33 (37%) in r²SCAN+rVV10, 0.18 (21%) in optB88-vdW and 0.27 (30%) in RPBE. These are too few for a pass.", "A lower arrangement may exist. A fragment that is no step's reactant has seldom had such a start.", "Of 161 random states and tops on covered faces, a search twice as long from another seed found one lower by over 0.1 eV for 29 (18%), by 1.12 eV at most, and only a higher one for 25. It found one for 1 of the 2 that had none.", "In 14 random cases with no spin in the narrower cells, VASP's r²SCAN+rVV10 gave the saddles' heights over their two ends within 0.008 eV of this program's on average (1.0% of their mean size), and 0.04 eV at worst."], "search": "The learned potential PET-MAD relaxed 112 starts, and then 64 changes to the lowest. The starts brought the free molecule down onto the layer or into a hole in it, or took its poses from the clean face, so a lower form may lie behind a barrier. Some were set aside, as it bonded to a spectator (68 starts); one of the slab's atoms left its site (19 starts); it broke up (2 starts). Another learned potential relaxed the lowest again. DFT relaxed 5 of the proposed structures.", "reaction": "Al(CH3)2Cl(g) → Al(CH3)2Cl*", "its_energy_eV": {"clean": {"rev-vdW-DF2": -1.51, "r²SCAN+rVV10": -1.69, "optB88-vdW": -1.48, "RPBE": -0.62}}, "in_rev-vdW-DF2": {"bonded": "Al to 3 Al and 1 Ta; C to 1 Al; Cl to 2 Al", "bonded_on_the_clean_face": "Al to 3 Al and 1 Ta; C to 1 Al; Cl to 1 Al", "bonds_to_the_slab_Å": {"Al1–Al(s)": [2.62, 3.01, 3.08], "Al1–Ta(s)": [2.9], "C6–Al(s)": [2.14], "Cl10–Al(s)": [2.37, 2.8]}, "own_bonds_Å": {"Al1–C2": 1.98, "Al1–C6": 2.27, "Al1–Cl10": 2.39}, "bader_charge_e": -0.85, "bader_charges_e": {"Al1": 1.49, "C2": -0.68, "C6": -0.9, "Cl10": -0.88}, "work_function_eV": {"the_layer_alone": 5.16, "with_it": 4.88}, "wavenumbers_cm-1": "73 120 148 151 162 198 216 232 253 278 347 381 421 588 606 681 700 712 1187 1220 1385 1401 1409 1418 2918 2940 2979 3013 3054 3055", "to_the_nearest_spectators_Å": ["H9–Cl(l) 2.57", "H7–Cl(l) 2.95", "Cl10–Cl(l) 3.02"]}, "doubts": ["Some of these results are doubtful; see the notes after them."], "notes_on_the_results": {"doubts": ["Al(CH3)2Cl*, with the layer, moves an atom of the slab by about 2.0 Å, so it doesn't simply lie on the face as that was cut.", "In rev-vdW-DF2 3 of 5 starts of Al(CH3)2Cl* didn't stay as they were. The lowest of those bonded to a spectator, or changed or pushed off one, 1.19 eV below the given state, which may be short-lived."]}, "run_times": ["a search for a fragment's layers with the learned potential PET-MAD (108 atoms): 2,797 s on 16 vCPUs (AMD EPYC).", "anneals by molecular dynamics, and relaxations with a learned potential, and not DFT (96 atoms): 98 s on one shared H100.", "relaxations with a learned potential, and not DFT, 2 runs (96 to 106 atoms): 1 to 2 s each on one shared H100.", "rev-vdW-DF2 relaxation of a slab in our DFT code, 10 runs (96 to 106 atoms): 122 to 1,287 s each on 16 vCPUs (AMD EPYC, Intel Xeon).", "rev-vdW-DF2 single point on a slab in our DFT code, with a search for lower electronic states, 4 runs (96 to 106 atoms): 35 to 742 s each on 16 vCPUs (AMD EPYC, Intel Xeon).", "a search for a fragment's poses with the learned potential PET-MAD (94 atoms): 876 s on 16 vCPUs (AMD EPYC).", "a search for a fragment's poses among spectators with the learned potential PET-MAD (106 atoms): 1,219 s on 16 vCPUs (AMD EPYC).", "r²SCAN+rVV10 single point on a slab in our DFT code, with a search for lower electronic states, 2 runs (96 to 106 atoms): 225 to 268 s each on 16 vCPUs (AMD EPYC, Intel Xeon).", "optB88-vdW single point on a slab in our DFT code, with a search for lower electronic states, 2 runs (96 to 106 atoms): 42 to 147 s each on 16 vCPUs (AMD EPYC, Intel Xeon).", "RPBE single point on a slab in our DFT code, with a search for lower electronic states, 2 runs (96 to 106 atoms): 84 to 95 s each on 16 vCPUs (Intel Xeon).", "rev-vdW-DF2 force constants of an adsorbate by finite differences in our DFT code, 2 runs (106 atoms): 1,284 to 1,389 s each on 16 vCPUs (Intel Xeon)."]}